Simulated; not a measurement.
{"formula": "Ti2NiRuSb2", "space_group": "I-42d", "property": "effective masses", "method": {"name": "r²SCAN without spin–orbit coupling or phonons, as the bare bands' conductivity masses, averaged over each edge's carriers at 300 K", "program": "The DFT code and BoltzTraP2 26.3.1", "known_error": "We have no test on the edges of a gap that may lie between d levels, whose masses depend strongly on the functional."}, "notes": ["A carrier's mass is the harmonic mean over directions.", "The distance to the next band is the least at one k-point, among the states within 0.1 eV of the edge.", "Coordinates of k are in the reciprocal axes of the conventional cell."], "caution": "The crystal's structure or ground state is in some doubt; see the notes after the results.", "structure": {"cell": {"a": 6.019, "c": 12.003}, "sites": [["Ti", "8d", 0.2546, 0.25, 0.125], ["Ni", "4a", 0, 0, 0], ["Ru", "4b", 0, 0, 0.5], ["Sb", "8d", 0.7622, 0.25, 0.125]], "relaxed_in": "r²SCAN", "starting_structure": "a calculated one from the Open Quantum Materials Database"}, "values": {"electron_mass_mₑ": 1.1, "electron_masses_by_direction_mₑ": {"in the ab plane": 0.93, "along c": 1.8}, "electron_density_of_states_mass_mₑ": 1.7, "effective_density_of_conduction_states_at_300_K_per_cm3": 5.7e+19, "conduction_bottom_at": "near k = (0, 0, 0.74)", "distance_to_the_next_conduction_band_eV": 0.0, "hole_mass_mₑ": 0.99, "hole_masses_by_direction_mₑ": {"in the ab plane": 1.0, "along c": 0.97}, "hole_density_of_states_mass_mₑ": 0.92, "effective_density_of_valence_states_at_300_K_per_cm3": 2.2e+19, "valence_top_at": "Γ", "distance_to_the_next_valence_band_eV": 0.07}, "ground_state": {"method": "r²SCAN", "program": "dft", "energy_above_hull_meV_per_atom": 0, "magnetic_order": "none"}, "notes_on_the_results": {"notes": ["The remaining notes are on the crystal's structure and ground state.", "Without spin–orbit coupling, a narrow gap in r²SCAN of a compound of Sb, Te, Hg or Tl can be too wide as well as too narrow."]}, "run_times": {"this_property": ["r²SCAN single point with band energies, 3 runs (12 atoms, 5×5×5 k-mesh): from 18 s (bands at 1 k-point) to 23 s (bands at 13 k-points) on 4 vCPUs (AMD EPYC), summing to 63 s.", "r²SCAN single point with band energies, 4 runs (12 atoms, 5×5×5 k-mesh): from 20 s (bands at 149 k-points) to 41 s (bands at 320 k-points) on 16 vCPUs (AMD EPYC), summing to 1.9 min.", "BoltzTraP2, band interpolation and Boltzmann transport (12 atoms, 8 bands, 398 irreducible k-points): 12 s on 4 vCPUs (Intel Xeon).", "Together these used 36 vCPU-minutes."]}}